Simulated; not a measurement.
{"material": "bilayer MoTe₂", "family": "van der Waals bilayers", "design": {"layer": "MoTe2"}, "joint": "bilayer MoTe₂", "method": "Two layers in vacuum, at 0 K, with their atoms and lattice relaxed in r²SCAN+rVV10 (PAW, 500 eV, and 700 eV for the lattice). They are also pressed up to 1.2 Å closer and relaxed again, and the lower minimum is kept. Stiffnesses are those between the layers' centres of mass, with each plane of atoms free to move as a whole, and that for shear is the mean of two directions. The parted layers keep the joint's lattice. Where a crystal has two unlike gaps that alternate, only one is calculated. Band gaps are found on a k-mesh, where any spin–orbit shift is r²SCAN's, and any shift to HSE06 is interpolated from a mesh that may be coarser. Energies and forces have no spin–orbit coupling or dipole correction. No other stacking, magnetic order or charge-density wave is sought.", "check_against_measurements": {"summary": "Against the shear modes of few-layer graphene, hBN and 18 stacks of chalcogenides, measured by Raman scattering or pump and probe, the mean shear stiffness was 38% off in a change between two of them, and it met the check's bar only without Bi₂Te₃ (Zhao et al., 2014), which had been set aside beforehand. It was too low in every case, and by 26 to 62% in the tellurides, among them MnBi₂Te₄ (Bartram et al., 2022), the only magnet or ternary, and one crystal's softer direction was threefold off (Froehlicher et al., 2017). Against breathing modes the normal stiffness was too low in 17 of 20 crystals, and most of its error is from Bi₂Te₃ and MnBi₂Te₄, whose measurements others contradict. The gap was 0.15 Å wider on average than 26 bulk crystals' (Crystallography Open Database), or 0.08 Å without the four whose outermost atoms are pnictogens. The work of separation missed its bar, and at 0.19 J/m² off in a change did no better than predicting none.", "properties": {"shear stiffness": {"bar": "met", "least_change_taken_as_resolved": "40%"}, "normal stiffness": {"bar": "missed, with an error in a change of 76% on all 20 crystals, against a bar of 28%, and 104% for predicting no change", "least_change_taken_as_resolved": "80%"}, "gap between the layers": {"bar": "missed, with an error in a change of 0.33 Å, against a bar of 0.15, and 0.64 for predicting no change", "least_change_taken_as_resolved": "0.35 Å"}}, "failed": {"work of separation": "an error in a change of 0.19 J/m², against a bar of 0.10 and 0.19 for predicting no change"}}, "start": "The layers began as they lie in a measured crystal (the Crystallography Open Database's entry 9009147; Wyckoff, Crystal Structures, volume 1, 1963). Their gap began at 3.38 Å. Once relaxed, they were pressed 1.2 Å closer and relaxed again, which led to the same energy, within 0.002 J/m².", "spins": "The calculation has no spin polarisation.", "k_mesh": [18, 18], "values": {"normal_stiffness_GPa_per_nm": 59.8, "breathing_mode_per_cm": 25.0, "breathing_mode_share_of_rigid_motion": 1.0, "shear_stiffness_GPa_per_nm": 26.0, "shear_modes_per_cm": [16.5, 16.5], "gap_between_outermost_nuclei_angstrom": 3.509, "nearest_atoms": "Te–Te", "nearest_distance_angstrom": 4.06, "work_of_separation_J_per_m2": 0.359, "rigid_pull_angstrom_and_J_per_m2": [[-0.359, 0.0563], [-0.179, 0.0117], [0.001, 0.0], [0.181, 0.0084], [0.361, 0.0282], [0.541, 0.0537], [0.721, 0.0815], [0.901, 0.1092], [1.081, 0.1355]], "one_layer_as_it_lies_in_the_joint": {"method": "HSE06 plus r²SCAN's spin–orbit shift", "band_gap_eV": 1.38}, "bilayer": {"method": "HSE06 plus r²SCAN's spin–orbit shift", "band_gap_eV": 1.37}}, "structure_before_relaxing": {"lattice_angstrom": [[3.518, 0.0, 0.0], [-1.759, 3.0467, 0.0], [0.0, 0.0, 25.92]], "symbols": ["Mo", "Te", "Te", "Mo", "Te", "Te"], "positions_angstrom": [[0.0, 2.031, 9.466], [1.759, 1.016, 11.269], [1.759, 1.016, 7.664], [1.759, 1.016, 16.454], [0.0, 2.031, 14.651], [0.0, 2.031, 18.256]], "layer": [0, 0, 0, 1, 1, 1]}, "structure": {"lattice_angstrom": [[3.5405, 0.0, 0.0], [-1.7702, 3.0662, 0.0], [0.0, 0.0, 25.92]], "symbols": ["Mo", "Te", "Te", "Mo", "Te", "Te"], "positions_angstrom": [[0.0, 2.044, 9.409], [1.77, 1.022, 11.205], [1.77, 1.022, 7.616], [1.77, 1.022, 16.51], [0.0, 2.044, 14.714], [0.0, 2.044, 18.303]], "layer": [0, 0, 0, 1, 1, 1]}, "run_times": ["r²SCAN+rVV10 relaxation of the lattice in the DFT code, 2 runs (6 atoms): 108 to 200 s each on 4 vCPUs (Intel Xeon).", "r²SCAN+rVV10 relaxation, 3 runs (3 to 6 atoms): 17 to 55 s each on 4 vCPUs (Intel Xeon).", "r²SCAN+rVV10 single points, 6 runs (6 atoms): 85 to 393 s each on 4 vCPUs (Intel Xeon).", "r²SCAN+rVV10 band edges, 4 runs (3 to 6 atoms): 4 to 5 s each on 16 vCPUs (AMD EPYC, Intel Xeon).", "r²SCAN spin–orbit band edges, 2 runs (3 to 6 atoms): 11 to 44 s each on 16 vCPUs (AMD EPYC, Intel Xeon).", "HSE06 band edges, 2 runs (3 to 6 atoms): 9 to 13 s each on 16 vCPUs (AMD EPYC)."]}